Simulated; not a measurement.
{"formula": "Sr3MnAs3", "space_group": "Pnma", "property": "Bader charges", "method": {"name": "r²SCAN+rVV10, with Bader's analysis of the density", "program": "our DFT code", "known_error": "In our tests on over 100 crystals, our DFT code's and VASP's mean charges of an element differed by 0.01 e in the median, and by about 0.3 e at most, in perchlorates, where our DFT code's match a calculation with all the electrons."}, "notes": ["Sites are numbered by element in the order of the structure's list, and are given only where an element's atoms differ by 0.05 e or more.", "A Bader charge is not an oxidation state: in a salt it's usually smaller, and in an alloy it also counts how the atoms share the space.", "Our own script averages the atoms' charges, and gives any maximum of the density on a bond between two like atoms of a non-metal or metalloid to those atoms.", "Electrons between the atoms, as in an electride, count as an atom's unless the density has a maximum there.", "The remaining notes are on the crystal's structure and ground state.", "r²SCAN+rVV10 can give a metal moments that are too large, or that the real one lacks, and can choose the wrong order."], "values": {"mean_charges_e": {"Sr": 1.4, "Mn": 0.77, "As": -1.66}, "charges_of_unlike_sites_e": {"As1": -1.63, "As2": -1.7, "As3": -1.64}, "mean_basin_volumes_Å3": {"Sr": 20.3, "Mn": 15.7, "As": 39.5}}, "structure": {"cell": {"a": 12.681, "b": 4.446, "c": 13.835}, "sites": [["Sr", "4c", 0.073, 0.25, 0.1058], ["Sr", "4c", 0.2769, 0.25, 0.2854], ["Sr", "4c", 0.3594, 0.25, 0.9913], ["Mn", "4c", 0.0527, 0.25, 0.7037], ["As", "4c", 0.0335, 0.25, 0.3434], ["As", "4c", 0.1003, 0.25, 0.8826], ["As", "4c", 0.234, 0.25, 0.6232]], "relaxed_in": "r²SCAN+rVV10", "starting_structure": "a calculated one from the Alexandria database"}, "ground_state": {"method": "r²SCAN+rVV10", "program": "our DFT code", "energy_above_hull_meV_per_atom": 57, "magnetic_order": "ferromagnetic"}, "run_times": {"this_property": ["Our DFT code, r²SCAN+rVV10 single point with Bader charges (28 atoms, 126 k-points, spin-polarised): 2.6 min on 16 vCPUs (AMD EPYC)."]}}